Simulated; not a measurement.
{"formula": "SrMg2As2", "space_group": "P-3m1", "property": "refractive index and optical absorption", "method": {"name": "r²SCAN+rVV10 by independent particles, moved to HSE06's gap, without excitons, local fields, phonons or spin–orbit coupling", "program": "dft", "known_error": "In our tests on 54 crystals with direct gaps over 1.2 eV, it missed the refractive index measured below the gap by 3% on average, while Abbe numbers were about a quarter too high, and absorption near the edge was often only half the measured."}, "notes": ["The onsets share the error of HSE06's gap. In our tests on 150 semiconductors to which it gave 1 to 4 eV, HSE06 missed the measured gap by 0.3 eV on average, and was up to about 1 eV too narrow in ionic ones.", "The remaining notes are on the crystal's structure and ground state.", "The gap in r²SCAN+rVV10 is typically 20 to 30% too narrow, by our tests."], "caution": "Some of these results are doubtful; see the notes after them.", "structure": {"cell": {"a": 4.402, "c": 7.381}, "sites": [["Sr", "1a", 0, 0, 0], ["Mg", "2d", "1/3", "2/3", 0.3714], ["As", "2d", "1/3", "2/3", 0.7381]], "relaxed_in": "r²SCAN+rVV10", "starting_structure": "a calculated one from the Materials Project"}, "values": {"refractive_index_at_long_wavelengths": 2.76, "electronic_permittivity": 7.62, "refractive_index_at_589_nm": 3.13, "refractive_index_at_589_nm_by_polarisation": {"across c": 3.11, "along c": 3.17}, "birefringence_at_long_wavelengths": 0.041, "birefringence_at_589_nm": 0.065, "abbe_number": null, "onset_of_direct_absorption_at_1_per_μm_eV": 2.43, "onset_above_band_gap_eV": 0.48, "onset_of_direct_absorption_at_10_per_μm_eV": 2.86, "direct_absorption_at_589_nm_per_μm": 0, "efficiency_of_an_ideal_solar_cell_0.5_μm_thick_by_direct_absorption_percent": 10.4}, "ground_state": {"method": "r²SCAN+rVV10", "program": "dft", "energy_above_hull_meV_per_atom": 0, "magnetic_order": "none"}, "notes_on_the_results": {"notes": ["Every transition is moved up by 0.15 eV, which makes the least direct gap 2.38 eV, as in HSE06. The band gap in HSE06 is 1.95 eV, and without phonons nothing is absorbed between the two.", "The transition across r²SCAN+rVV10's least direct gap, at Γ, is allowed: its Kane energy 2|p|²/m is 13 eV, as a mean over polarisations (11 across c and 16 along c). That is summed over the 3 transitions within about 0.03 eV of the lowest.", "The polarisations' onsets lie close together: their spread, from where one reaches 1 per μm to where all do, is 0.03 eV.", "Up to 9 eV, the mean ε₂, smoothed, has peaks of 13 at 3.8 eV, 13 at 4.6 eV and 12 at 5.7 eV.", "The mean index rises by 0.4357 from 656 to 486 nm, for an Abbe number of 4.9, which doesn't count, since the crystal absorbs at or near those wavelengths.", "Sunlight (AM1.5G) offers 15.8 mA/cm² above the band gap of 1.95 eV, of which a film 500 nm thick on a mirror, with no reflection at its front, absorbs 6.9. With only the radiative loss of a perfect absorber with that gap, a film's efficiency would be 10.4%. That counts only direct absorption. With so indirect a gap a real film also absorbs with a phonon's help, as silicon does, and could be far more efficient.", "Spin–orbit coupling, which is left out, narrows the band gap by 0.09 eV, and may move the onsets by as much."]}, "run_times": {"this_property": ["HSE06 single point with band energies (5 atoms, 75 k-points, bands at 4 k-points): 20 s on 16 vCPUs (AMD EPYC).", "r²SCAN+rVV10 single point with independent-particle optics, 2 runs (5 atoms, 196 k-points): 12 s (1 k-point for the optics, 15 empty bands) and 4.9 min (29 empty bands) on 4 vCPUs (AMD EPYC).", "Together these used 26 vCPU-minutes."]}}